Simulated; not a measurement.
{"formula": "CsSbTeO6", "space_group": "P312", "property": "orbital make-up of the electronic states", "method": {"name": "r²SCAN, with Löwdin's projections of the states", "program": "our DFT code", "known_error": "In our tests on 61 crystals, our DFT code and VASP agreed within 0.05 eV on a centre and 1 point on a share nine times in ten, but another choice of orbitals often changes a share by 10 to 60% of itself, and typically moves a centre by 0.1 eV, or by 0.3 for an early metal's d and 0.7 for a metal's p."}, "notes": ["Our DFT code projects the states on free atoms' orbitals, made orthogonal by Löwdin's method, and our own script averages over energy, so counts and shares are approximate.", "A shell's centre is the mean energy of the middle 80% of its filled states, over all its element's atoms, and its marks are the means around their 10% and 90% points. Its count includes its share of the bonds, so a formally empty shell has one too.", "What a shell has below the lowest energy that is counted, as in the 2s bands of N, O and F, is left out, so its count can be short.", "Energies are from the valence-band top, and states are counted down to −12 eV, or −17 for Cs 5p, Sb 5s and Te 5s. A shell may have gaps between its marks, so its centre is a mean and needn't be a level. Weight in a distant band can pull a mark far out, and the centre too.", "The shares of the highest filled and the lowest empty state are means over any states that are degenerate with them. Those within 0.3 eV can differ, since a flatter band nearby can outweigh that state.", "The rest of the states lies in shells that aren't named, such as most elements' outer s, or in no orbital, as between the atoms. Most metals' empty p shells aren't projected on, so their neighbours' counts and shares take in part of that weight.", "The empty d shell of Cs isn't projected on, so the other atoms' shares take in part of that weight.", "These states are calculated without spin–orbit coupling, which would split Cs 5p, Sb 5p and Te 5p.", "The remaining notes are on the crystal's structure and ground state.", "The gap in r²SCAN is typically 20 to 30% too narrow, by our tests."], "caution": "The crystal's structure or ground state is in some doubt; see the notes after the results.", "values": {"filled_shells": {"Cs 5p": {"electrons_per_atom": 6.0, "centre_eV": -5.02, "lower_mark_eV": -5.3, "upper_mark_eV": -3.8}, "Sb 5s": {"electrons_per_atom": 0.7, "centre_eV": -7.49, "lower_mark_eV": -9.9, "upper_mark_eV": -6.1}, "Sb 5p": {"electrons_per_atom": 1.1, "centre_eV": -3.96, "lower_mark_eV": -5.6, "upper_mark_eV": -2.4}, "Te 5s": {"electrons_per_atom": 0.8, "centre_eV": -9.12, "lower_mark_eV": -10.0, "upper_mark_eV": -7.0}, "Te 5p": {"electrons_per_atom": 1.3, "centre_eV": -4.64, "lower_mark_eV": -5.6, "upper_mark_eV": -3.3}, "O 2p": {"electrons_per_atom": 5.0, "centre_eV": -1.8, "lower_mark_eV": -5.4, "upper_mark_eV": -0.2}}, "shares_within_0.3_eV_of_the_valence_band_top_percent": {"O 2p": 97, "the rest": 3}, "shares_within_0.3_eV_of_the_conduction_band_bottom_percent": {"O 2p": 36, "Te 5s": 18, "Sb 5s": 14, "the rest": 32}, "shares_of_the_highest_filled_state_percent": {"O 2p": 95, "the rest": 5}, "shares_of_the_lowest_empty_state_percent": {"O 2p": 32, "Te 5s": 16, "Sb 5s": 13, "the rest": 38}}, "structure": {"cell": {"a": 5.261, "c": 6.838}, "sites": [["Cs", "1a", 0, 0, 0], ["Sb", "1d", "1/3", "2/3", 0.5], ["Te", "1f", "2/3", "1/3", 0.5], ["O", "6l", 0.3903, 0.0083, 0.6617]], "relaxed_in": "r²SCAN", "starting_structure": "a calculated one from the Alexandria database"}, "ground_state": {"method": "r²SCAN", "program": "our DFT code", "energy_above_hull_meV_per_atom": 34, "magnetic_order": "none"}, "notes_on_the_results": {"notes": ["The highest energy at which Cs 5p holds most of the states is −4.79 eV, with no empty range between that and the next filled states.", "The remaining notes are on the crystal's structure and ground state.", "The crystal lies 34 meV per atom above another structure of this formula, one from the Materials Project in space group Imma."]}, "run_times": {"this_property": ["Our DFT code, r²SCAN single point with density of states (9 atoms, 144 k-points, 1,152-point k-mesh for the density of states): 10 s on 16 vCPUs (AMD EPYC)."]}}